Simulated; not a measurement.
{"formula": "Rb2KBi2Cl9", "space_group": "P321", "property": "band gap under pressure", "method": {"name": "r²SCAN+rVV10, from cells of slightly less and more volume with the shape and atoms relaxed, at 0 K", "program": "dft", "known_error": "In our tests of r²SCAN on nine mostly stiff crystals without moments, the gap's dE/d ln V was on average 1.0 eV from the measured one and its dE/dP 7 meV per GPa, though a soft crystal's error per GPa can be many times that."}, "notes": ["The slopes leave out spin–orbit coupling, which can change them.", "The remaining notes are on the crystal's structure and ground state.", "Without spin–orbit coupling, the gap in r²SCAN+rVV10 of a compound of Pb, Bi or Po can be far wider than the real one, as it is in PbTe and Bi₂Te₃.", "With spin–orbit coupling a gap in r²SCAN+rVV10 is usually too narrow, so it needn't be nearer the real one than the gap without."], "caution": "Some of these results are doubtful; see the notes after them.", "structure": {"cell": {"a": 7.452, "c": 9.341}, "sites": [["Rb", "2d", "1/3", "2/3", 0.356], ["K", "1a", 0, 0, 0], ["Bi", "2d", "1/3", "2/3", 0.815], ["Cl", "3e", 0.4168, 0, 0], ["Cl", "6g", 0.1271, 0.7925, 0.6641]], "relaxed_in": "r²SCAN+rVV10", "starting_structure": "a calculated one, made by putting other elements into a structure from the Materials Project or the Crystallography Open Database and relaxing it with the learned potential PET-OMat"}, "values": {"gap_slope_with_pressure_meV_per_GPa": -103, "gap_slope_with_log_volume_eV": 1.36, "least_direct_gap_slope_with_log_volume_eV": 1.73, "hydrostatic_bulk_modulus_GPa": 13.1}, "ground_state": {"method": "r²SCAN+rVV10", "program": "dft", "energy_above_hull_meV_per_atom": 44, "band_gap_eV": 3.63, "band_gap_with_spin_orbit_eV": 2.47, "magnetic_order": "none"}, "notes_on_the_results": {"notes": ["With 2% less and more volume (steps of 0.02 in ln V), and the shape and atoms relaxed, the pressure changes by +0.28 and −0.25 GPa, which is a bulk modulus of 13.1 GPa. Each 1% of volume changes a by 0.37% and c by 0.26%.", "The r²SCAN+rVV10 gap changes by −30 meV when squeezed and by +25 meV when stretched, so dE/d ln V is 1.36 eV and dE/dP is −103.5 meV per GPa.", "The least direct gap changes by −34 meV when squeezed and by +35 meV when stretched, so its dE/d ln V is 1.73 eV and its dE/dP is −131.6 meV per GPa.", "A small strain leads to a lower energy, so the structure may be unstable, and these results are for it with its symmetry kept."]}, "run_times": {"this_property": ["r²SCAN+rVV10 relaxation in a fixed cell, 7 runs (14 atoms, 100 k-points): from 6 s (1 step) to 38 s (6 steps) on 16 vCPUs, summing to 2.4 min.", "r²SCAN+rVV10 single point with band energies (14 atoms, 18 k-points, bands at 21 k-points): 19 s on 4 vCPUs (Intel Xeon).", "r²SCAN+rVV10 single point with band energies, 2 runs (14 atoms, 18 k-points, bands at 29 k-points): 5 to 8 s each on 16 vCPUs.", "Together these used 43 vCPU-minutes."]}}